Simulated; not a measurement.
{"defect": "interstitial O", "place": "0.7 Å into the amorphous SiO₂ from interface 1, the upper (110) face of Si under SiO₂", "stack": "HfO₂/SiO₂ on Si(110)", "series": ["interstitial O in a stack of HfO₂/SiO₂ on Si(110), by its depth at interface 1, the upper (110) face of Si under SiO₂"], "model": "The clean cell has 290 atoms and is 10.9 × 11.5 Å in the plane. It repeats 15 Å of Si, 5 Å of amorphous SiO₂, 10 Å of amorphous HfO₂ and 5 Å of amorphous SiO₂, with no vacuum. The cell is a periodic stack of 15 Å of Si(110), at its own r²SCAN lattice in the plane, and 10 Å of amorphous HfO₂, of about 8.9 g/cm³, with 5 Å of amorphous SiO₂ between them on each side. The channel's two faces have 20 Si–O and 4 Si–H bonds. The film has just enough oxygen to close every shell. The learned potentials NEP89 and PET-MAD melted the film and cooled it over about 160 ps, with restraints that kept the faces' chosen bonds, the layers and a small dipole, and kept it from crystallising. It was chosen from several such quenches for a clean gap and a weak field in the channel, in r²SCAN. r²SCAN made and undid 24 defects in it, to let it settle, and relaxed its atoms and its period. A real interface has many local structures, and this is only one model.", "method": "Plane-wave PAW DFT in our DFT code, with waves that fade out about a cutoff of 510 eV and end at 561, the one k-point (¼, ¼, ¼) and 0.01 eV of Gaussian smearing. The meta-GGA r²SCAN and the screened hybrid HSE06 each relaxed all the atoms, at a fixed lattice. The learned potential PET-MAD, which knows no charge, relaxed 92 starts near this site and proposed 15 forms. Rough neutral single points, and then the relaxed states' orbitals, suggested which charges could be stable with the Fermi level between about -1.6 and 2.7 eV on HSE06's scale below. No charge past ±4 was tried, nor past ±2 in a cell that differs from the clean one only by an O atom or an added H. r²SCAN relaxed the likeliest forms, and some that were built by rule, with the charge +2, +1, 0, −1 or −2. In each charge that it held, it also relaxed any new form among the lowest two that another learned potential found from those forms and 32 or more distortions. That search had two rounds, whose starts and forms are counted together, repeats included. The second had more and other distortions, and handed up to twice as many forms to r²SCAN. HSE06 relaxed the lowest of them and further starts, with the charge +1, 0, −1 or −2. Each charge's lowest state was then solved again, in every functional, with a free spin and a search for lower electronic states. A charge counts only if it stays at the defect. Its periodic images are removed by this study's own solution of Komsa and Pasquarello's model, with a Gaussian charge and a fitted dipole between layers of calculated permittivity, lined up at the far atoms. As a check, HSE06 relaxed each state again in a cell of twice the area, without that search. A layer's band edges are calculated apart, in the same functional on a k-mesh, and lined up by the potential at its inner atoms. They are the bulk material's, and lack a thin layer's confinement, though a monolayer's are those of the lone sheet. A crystal's have r²SCAN's shift from spin–orbit coupling, which nothing else has, and a glass's lie in the tails of its bands. No energy has vibrations or temperature.", "known_errors": "Against 10 measured levels of dangling bonds at Si and SiC under SiO₂, HSE06 was 0.58 eV off on average (28% of the gap). That failed our check, as it did no better between like cases than predicting no change. On Si its +1/0 levels were on average 0.31 eV too low (28%), and its 0/−1 levels 0.13 eV too high (12%). On SiC those of a C adatom over a second-layer C, which may not be the measured centre, were 2.01 eV too high (62%). Against 46 measured levels of main-group defects in bulk crystals, placed in the middle of such stacks' channels, HSE06 gave a value for 43, and was 0.13 eV off on average (7% of the gap). That missed our marks, but beat predicting no change between like cases. Against 24 measured levels of transition metals placed likewise, HSE06 was 0.18 eV off on average (13% of the gap). That passed our check. Against 9 measured levels in insulators, which are less surely assigned, HSE06 gave a value for 7, and was 0.54 eV off on average (8% of the insulator's calculated gap), mostly too low. That missed our marks, but beat predicting no change between like cases. Against 36 measured valence offsets at insulators, HSE06 was 0.73 eV off on average (36% of their size), mostly too low. That missed our marks, but beat predicting no change between like cases. HSE06's isotropic hyperfine couplings were a median of 22% from 9 measured ones. That missed our marks, but beat predicting no change between like cases. This stack's HSE06 barrier for holes from Si into amorphous SiO₂, as a mean over its interfaces, is 0.91 eV (20%) under the median of 4 laboratories' measurements. This stack's HSE06 barrier for holes from amorphous HfO₂ into amorphous SiO₂, as a mean over its interfaces, is 0.26 eV (25%) under the median of 2 laboratories' measurements. This stack's HSE06 barrier for electrons from the valence edge of Si into amorphous SiO₂, as a mean over its interfaces, is 0.33 eV (8%) under the median of 2 laboratories' measurements. A 4×4 k-mesh moved r²SCAN's formation energies of seven defects by up to 0.03 eV (about 1%) in a stack on Si that is 12 Å wide, and a Si vacancy's by 0.18 eV (about 5%) in one of 11 Å. The search for forms had one round unless the method says two, and it can miss a lower one, above all in a glass. After one round, a harder search put some charge over 0.1 eV lower in r²SCAN in 18 of 70 random defects, by 0.55 eV on average (19% of those formation energies) and up to 1.3. After two, a third round did so in 8 of 50 others, by 0.47 eV on average (23% of those formation energies) and up to 1.0. A state with fewer than two unpaired electrons had our DFT code's light search for lower electronic states, and its standard one lowered none of 180 such states. In 139 defects, VASP's r²SCAN levels on the same structures differed by 0.02 eV on average (0.8% of the first layer's HSE06 gap).", "notes": ["In HSE06's charge −1 and −2 the defect's rebonding has left Si65 short of a bond, about 5 Å away and 4.3 Å into the Si from interface 1, the upper (110) face of Si under SiO₂. In HSE06's charge −1 the defect's rebonding has left Si95 short of a bond, about 4 Å away and 0.8 Å into the Si from interface 1, the upper (110) face of Si under SiO₂. A carrier on such an atom counts as staying at the defect, but the place given and the model of the images don't follow it there. ", "In HSE06's charge 0 the added atom has pushed one of the stack's own over 2 Å away. The place given is the added atom's, and the trap may lie several Å from it.", "The defect may have further levels in its own layer's wider gap, since a charge whose orbital lies in the bands of Si can't be kept on it here.", "In charge −1 it lies 0.5 Å into the Si from interface 1, the upper (110) face of Si under SiO₂.", "In charge −2 it lies 0.5 Å into the Si from interface 1, the upper (110) face of Si under SiO₂.", "At a level outside the gap of Si, one of the two charges would in time give its carrier to those bands. It stays at the defect here, since this thin cell's gap is wider or its own atoms hold it."], "conventions": "Edges, levels and orbitals count from each functional's own valence edge of Si, where that layer comes nearest to the defect. A formation energy has the Fermi level there, and exchanges atoms with O₂ molecules. Atoms keep their numbers in the clean stack. The near atoms' places count from the defect's centre, with z across the layers. Each is at its periodic image nearest that, so a bond may cross the cell's edge. An IAO charge is an atom's charge in our DFT code's intrinsic atomic orbitals. A distortion includes any shift of whole layers against each other, which so small a cell can exaggerate.", "band_edges_eV": {"HSE06": {"Si": {"valence": 0.0, "conduction": 1.13}, "amorphous SiO₂": {"valence": -3.56, "conduction": 3.91}, "amorphous HfO₂": {"valence": -2.85, "conduction": 2.7}}, "HISS": {"Si": {"valence": 0.0, "conduction": 1.41}, "amorphous SiO₂": {"valence": -4.07, "conduction": 4.47}, "amorphous HfO₂": {"valence": -3.23, "conduction": 3.12}}, "TASK": {"Si": {"valence": 0.0, "conduction": 1.0}, "amorphous SiO₂": {"valence": -3.38, "conduction": 5.12}, "amorphous HfO₂": {"valence": -2.6, "conduction": 2.72}}, "r²SCAN": {"Si": {"valence": 0.0, "conduction": 0.76}, "amorphous SiO₂": {"valence": -2.98, "conduction": 3.38}, "amorphous HfO₂": {"valence": -2.37, "conduction": 2.08}}, "G₀W₀ from HSE06, in the bulk crystal, on HSE06's scale, with no like correction to the defect's levels": {"known_error": "G₀W₀'s edges aren't shown to be better than the hybrids'. It has no vertex terms or vibrations, its gap of Si is 1.41 eV, or 26% over the 1.12 measured at room temperature, and a start from r²SCAN made seven crystals' gaps 6 to 15% narrower.", "Si": {"valence": -0.55, "conduction": 0.86}}}, "lowest held charges as the Fermi level rises through the gap of Si": {"HSE06": ["0"], "HISS": ["0"], "TASK": ["0"], "r²SCAN": ["0"]}, "charge_transition_levels": [{"charges": "0/−1", "eV": {"HSE06": 4.05, "HISS": 4.65, "TASK": 4.07, "r²SCAN": 3.66}, "against Si": {"over the conduction edge": ["HSE06", "HISS", "TASK", "r²SCAN"]}, "in_HSE06": {"both_charges_can_be_the_lowest": false, "mass_weighted_distortion_angstrom_root_u": 15.5, "note": "The two charges differ in their bonds, so the distortion and any relaxation energy include that rebonding, which may have a barrier.", "from the edges of Si, eV": {"over_valence": 4.05, "under_conduction": -2.92}, "from the edges of amorphous SiO₂, eV": {"over_valence": 7.61, "under_conduction": -0.14}, "from the edges of amorphous HfO₂, eV": {"over_valence": 6.9, "under_conduction": -1.35}, "at the fixed atoms of charge −1": {"vertical_level_eV": 0.43, "relaxation_energy_eV": 3.62}, "eV in a cell of twice the area": 4.14}}, {"charges": "0/−2", "eV": {"HSE06": 2.57, "HISS": 3.01, "TASK": 2.53, "r²SCAN": 2.26}, "against Si": {"over the conduction edge": ["HSE06", "HISS", "TASK", "r²SCAN"]}, "in_HSE06": {"both_charges_can_be_the_lowest": true, "mass_weighted_distortion_angstrom_root_u": 15.8, "note": "The two charges differ in their bonds, so the distortion and any relaxation energy include that rebonding, which may have a barrier.", "from the edges of Si, eV": {"over_valence": 2.57, "under_conduction": -1.44}, "from the edges of amorphous SiO₂, eV": {"over_valence": 6.13, "under_conduction": 1.34}, "from the edges of amorphous HfO₂, eV": {"over_valence": 5.42, "under_conduction": 0.13}, "eV in a cell of twice the area": 2.63}}, {"charges": "−1/−2", "eV": {"HSE06": 1.09, "HISS": 1.38, "TASK": 1.0, "r²SCAN": 0.86}, "against Si": {"in the gap": ["HSE06", "HISS", "TASK"], "over the conduction edge": ["r²SCAN"]}, "in_HSE06": {"both_charges_can_be_the_lowest": false, "mass_weighted_distortion_angstrom_root_u": 2.4, "from the edges of Si, eV": {"over_valence": 1.09, "under_conduction": 0.04}, "from the edges of amorphous SiO₂, eV": {"over_valence": 4.65, "under_conduction": 2.82}, "from the edges of amorphous HfO₂, eV": {"over_valence": 3.94, "under_conduction": 1.61}, "at the fixed atoms of charge −1": {"vertical_level_eV": 1.4, "relaxation_energy_eV": 0.31}, "at the fixed atoms of charge −2": {"vertical_level_eV": 0.86, "relaxation_energy_eV": 0.23}, "eV in a cell of twice the area": 1.13}}], "U = E(q+1) + E(q−1) − 2E(q), in eV, by q": {"−1": {"HSE06": -2.96, "HISS": -3.27, "TASK": -3.07, "r²SCAN": -2.8}}, "charge_states": [{"charge": "0", "formation_energy_eV": {"HSE06": -3.94, "HISS": -4.3, "r²SCAN": -4.12}, "in_HSE06": {"net_spin_moment_mu_B": 0, "atoms": [{"atom": "O291", "bonds_angstrom": {"Si86": 1.651, "Si136": 1.652}, "bond_angles_degrees": [115.7], "iao_charge": -0.91}, {"atom": "Si86", "bonds_angstrom": {"O98": 1.615, "O291": 1.651, "Si91": 2.285, "Si75": 2.335}, "bond_angles_degrees": [93.7, 105.4, 110.1, 112.6, 113.5, 119.9], "iao_charge": 1.03, "iao_charge_in_the_clean_stack": 0.5}, {"atom": "Si96", "bonds_angstrom": {"O108": 1.614, "O98": 1.621, "Si89": 2.27, "Si80": 2.295}, "bond_angles_degrees": [99.0, 102.7, 106.4, 107.3, 118.4, 121.1], "iao_charge": 1.04, "iao_charge_in_the_clean_stack": 0.53}, {"atom": "O98", "bonds_angstrom": {"Si86": 1.615, "Si96": 1.621}, "bond_angles_degrees": [141.0], "iao_charge": -0.89, "iao_charge_in_the_clean_stack": -0.9}, {"atom": "Si136", "bonds_angstrom": {"O163": 1.589, "O99": 1.649, "O291": 1.652, "O103": 1.656}, "bond_angles_degrees": [105.3, 105.5, 106.0, 112.2, 113.2, 113.8], "iao_charge": 1.78, "iao_charge_in_the_clean_stack": 1.78}], "new_bonds_angstrom": {"Si86–O291": 1.65, "Si96–O98": 1.62, "Si136–O291": 1.65}, "broken_bonds_angstrom": {"Si86–Si96": 3.05, "O98–Si136": 3.71}, "largest_move_of_a_host_atom_angstrom": {"within 5 Å": 2.16, "beyond": 0.21}, "included_correction_for_periodic_images_eV": 0.0, "near_atoms_angstrom": {"O291": [0.0, 0.0, 0.0], "Si86": [0.61, 0.63, -1.4], "Si136": [0.82, -1.29, 0.62], "O98": [1.31, 2.02, -0.98], "O99": [0.14, -2.62, -0.07], "O103": [2.35, -1.2, 0.0], "O163": [0.8, -1.31, 2.21], "Si91": [2.12, -1.07, -1.68], "O97": [-2.98, -0.88, 0.43], "Si87": [0.63, -2.85, -1.65], "Si75": [-0.76, 0.8, -3.29], "O196": [-2.17, 0.18, 2.76], "O102": [-2.36, 2.71, -0.04], "Si254": [-3.35, -0.59, 1.96], "Si85": [-3.66, -1.09, -1.09], "Si77": [-2.23, -1.07, -3.14], "O272": [-0.73, 3.6, 1.91], "Si96": [2.32, 3.14, -1.56], "O108": [3.36, 3.47, -0.38], "Si89": [0.92, 4.94, -1.51], "Si80": [3.54, 2.77, -3.47]}}, "change of HSE06's formation energy in a cell of twice the area, eV": -0.06, "higher_forms_without_the_electronic_search": {"r²SCAN": [{"eV_higher": 0.54, "net_spin_moment_mu_B": 0, "new_bonds_angstrom": {"Si75–O98": 1.64, "Si86–O291": 1.65, "Si136–O291": 1.66}, "broken_bonds_angstrom": {"Si75–Si86": 3.09, "O98–Si136": 3.8}}, {"eV_higher": 0.59, "net_spin_moment_mu_B": 0, "new_bonds_angstrom": {"Si86–O291": 1.68, "Si89–O98": 1.63, "Si96–O98": 1.63, "Si136–O291": 1.66}, "broken_bonds_angstrom": {"Si86–O98": 3.31, "Si89–Si96": 2.93, "O98–Si136": 5.87}}, {"eV_higher": 1.09, "net_spin_moment_mu_B": 0, "new_bonds_angstrom": {"Si80–O98": 1.63, "Si86–O291": 1.67, "Si96–O98": 1.61, "Si136–O291": 1.66}, "broken_bonds_angstrom": {"Si80–Si96": 3.11, "Si86–O98": 2.89, "O98–Si136": 5.06}}, {"eV_higher": 3.24, "net_spin_moment_mu_B": 0, "new_bonds_angstrom": {"Si75–O291": 1.74, "Si90–O291": 1.63}, "broken_bonds_angstrom": {"Si65–Si75": 2.84, "Si90–Si95": 2.8}}]}}, {"charge": "−1", "formation_energy_eV": {"HSE06": 0.11, "HISS": 0.35, "r²SCAN": -0.46}, "in_HSE06": {"net_spin_moment_mu_B": 1, "atoms": [{"atom": "O291", "bonds_angstrom": {"Si90": 1.651, "Si75": 1.741}, "bond_angles_degrees": [112.2], "iao_charge": -0.95}, {"atom": "Si95", "bonds_angstrom": {"O107": 1.659, "Si84": 2.378, "Si88": 2.382}, "bond_angles_degrees": [104.0, 112.8, 115.7], "iao_charge": 0.48, "iao_charge_in_the_clean_stack": 0.49}, {"atom": "Si65", "bonds_angstrom": {"Si69": 2.372, "Si72": 2.387, "Si53": 2.389}, "bond_angles_degrees": [100.5, 103.5, 103.6], "iao_charge": -0.17, "iao_charge_in_the_clean_stack": 0.0}, {"atom": "Si75", "bonds_angstrom": {"O291": 1.741, "Si86": 2.346, "Si74": 2.37, "Si77": 2.374}, "bond_angles_degrees": [86.1, 86.8, 89.6, 114.1, 121.0, 124.3], "iao_charge": 0.41, "iao_charge_in_the_clean_stack": -0.04}, {"atom": "Si90", "bonds_angstrom": {"O291": 1.651, "O102": 1.655, "Si92": 2.377, "Si74": 2.381}, "bond_angles_degrees": [87.7, 96.4, 99.1, 116.6, 118.7, 122.7], "iao_charge": 0.94, "iao_charge_in_the_clean_stack": 0.54}], "new_bonds_angstrom": {"Si75–O291": 1.74, "Si90–O291": 1.65}, "broken_bonds_angstrom": {"Si65–Si75": 2.8, "Si90–Si95": 2.68}, "largest_move_of_a_host_atom_angstrom": {"within 5 Å": 0.65, "beyond": 0.55}, "hirshfeld_spins": {"Si95": 0.29, "Si90": 0.1, "Si74": 0.1, "Si65": 0.06}, "hyperfine_couplings_MHz": [{"atom": "Si95", "isotope": "Si-29", "isotropic": -376.3, "principal_values": [-457.7, -337.3, -333.8]}, {"atom": "Si65", "isotope": "Si-29", "isotropic": -100.1, "principal_values": [-112.6, -94.7, -93.0]}, {"atom": "Si74", "isotope": "Si-29", "isotropic": -20.7, "principal_values": [-52.3, -5.8, -3.9]}, {"atom": "O107", "isotope": "O-17", "isotropic": -26.0, "principal_values": [-39.0, -19.7, -19.4]}], "localised_orbitals": [{"eV": 0.5, "spin": "up", "filling": 1.0, "share_on_the_near_atoms": 0.3, "largest_shares": {"Si95": 0.16, "Si65": 0.12, "Si74": 0.09, "Si90": 0.06}}, {"eV": 1.4, "spin": "down", "filling": 0.0, "share_on_the_near_atoms": 0.31, "largest_shares": {"Si95": 0.23, "Si74": 0.09, "Si90": 0.08, "Si65": 0.05}}], "included_correction_for_periodic_images_eV": -0.04, "near_atoms_angstrom": {"O98": [0.58, 0.39, 0.2], "Si136": [1.08, -1.1, 0.65], "Si86": [0.97, 0.88, -1.36], "O99": [0.18, -2.29, -0.08], "O291": [-1.86, 1.16, -1.2], "O163": [1.03, -1.26, 2.24], "O103": [2.58, -1.24, -0.05], "Si75": [-0.97, 0.93, -2.68], "Si91": [2.25, -1.02, -1.71], "O97": [-3.05, -0.94, 0.45], "Si87": [0.68, -2.74, -1.62], "O196": [-2.19, 0.15, 2.77], "Si77": [-2.22, -1.05, -3.1], "Si254": [-3.38, -0.6, 1.97], "Si85": [-3.7, -1.13, -1.09], "Si90": [-3.0, 2.34, -1.33], "O102": [-2.59, 3.24, 0.0], "O272": [-0.83, 3.68, 1.98], "Si74": [-2.03, 2.91, -3.43], "Si65": [0.58, 0.87, -5.01], "Si92": [-4.88, 0.9, -1.38], "Si72": [2.06, -0.99, -5.22], "Si88": [-3.34, -5.03, -1.53], "Si69": [1.99, 2.75, -5.29], "Si95": [-4.59, 4.49, -1.51], "O107": [-5.3, 4.18, -0.04], "Si53": [-0.59, 0.89, -7.1], "Si84": [4.81, 4.71, -3.35]}}, "change of HSE06's formation energy in a cell of twice the area, eV": 0.03}, {"charge": "−2", "formation_energy_eV": {"HSE06": 1.2, "HISS": 1.73, "r²SCAN": 0.4}, "in_HSE06": {"net_spin_moment_mu_B": 0, "atoms": [{"atom": "O291", "bonds_angstrom": {"Si90": 1.703, "Si75": 1.704}, "bond_angles_degrees": [113.0], "iao_charge": -0.97}, {"atom": "Si65", "bonds_angstrom": {"Si72": 2.372, "Si69": 2.374, "Si53": 2.388}, "bond_angles_degrees": [99.6, 103.4, 103.8], "iao_charge": -0.22, "iao_charge_in_the_clean_stack": 0.0}, {"atom": "Si75", "bonds_angstrom": {"O291": 1.704, "Si74": 2.328, "Si86": 2.342, "Si77": 2.375}, "bond_angles_degrees": [86.2, 89.7, 93.1, 114.6, 120.3, 125.1], "iao_charge": 0.44, "iao_charge_in_the_clean_stack": -0.04}], "new_bonds_angstrom": {"Si75–O291": 1.7, "Si90–O291": 1.7}, "broken_bonds_angstrom": {"Si65–Si75": 2.9}, "largest_move_of_a_host_atom_angstrom": {"within 5 Å": 0.74, "beyond": 0.62}, "localised_orbitals": [{"eV": 0.98, "spin": "both", "filling": 1.0, "share_on_the_near_atoms": 0.5, "largest_shares": {"Si95": 0.15, "Si65": 0.11, "Si74": 0.1, "Si90": 0.08}}], "included_correction_for_periodic_images_eV": -0.11, "near_atoms_angstrom": {"O98": [0.58, 0.39, 0.21], "Si136": [1.09, -1.11, 0.63], "Si86": [0.96, 0.88, -1.37], "O99": [0.2, -2.31, -0.07], "O291": [-1.9, 1.24, -1.19], "O163": [1.04, -1.26, 2.24], "O103": [2.59, -1.24, -0.06], "Si75": [-1.02, 0.95, -2.61], "Si91": [2.25, -1.02, -1.72], "O97": [-3.06, -0.95, 0.45], "Si87": [0.69, -2.75, -1.63], "O196": [-2.19, 0.15, 2.78], "Si77": [-2.21, -1.06, -3.08], "Si254": [-3.39, -0.6, 1.96], "Si85": [-3.73, -1.14, -1.09], "O102": [-2.53, 3.26, 0.04], "Si90": [-3.07, 2.47, -1.36], "O272": [-0.81, 3.71, 2.02], "Si74": [-2.02, 2.88, -3.45], "Si65": [0.6, 0.82, -5.01], "Si72": [2.09, -1.01, -5.25], "Si69": [2.0, 2.72, -5.29], "Si53": [-0.56, 0.87, -7.09]}}, "change of HSE06's formation energy in a cell of twice the area, eV": 0.07}], "to_add_to_HSE06's_formation_energies_eV": {"with O from amorphous SiO₂ that is in equilibrium with the element Si": 4.29}, "charges_tried_and_not_held": {"HSE06": {"+1": "a hole lay in the stack's own filled states, wholly or in part"}, "r²SCAN": {"+2": "a hole lay in the stack's own filled states, wholly or in part", "+1": "a hole lay in the stack's own filled states, wholly or in part"}}, "agreement_of_the_functionals": {"formation_energies_of_one_sign": "2 of 3"}, "run_times": ["r²SCAN relaxation in our DFT code, 6 runs (290 to 291 atoms): 198 to 623 s each on 16 vCPUs (AMD EPYC, Intel Xeon).", "search of the defect's forms with the learned potential PET-MAD, 2 runs (291 atoms): 558 to 739 s each on 16 vCPUs (Intel Xeon).", "r²SCAN single point with a search for lower states in our DFT code (290 atoms): 184 s on 32 vCPUs (AMD EPYC).", "r²SCAN rough single points on the proposed forms in our DFT code, 5 runs (291 atoms): 45 to 270 s each on 16 vCPUs (AMD EPYC 9755, Intel Xeon).", "r²SCAN relaxation in our DFT code, 18 runs (290 to 291 atoms): 15 to 27 s each on one H100.", "relaxations with a learned potential, and not DFT, 6 runs (291 atoms): 4 to 16 s each on one shared H100.", "r²SCAN single point with a search for lower states in our DFT code, 3 runs (291 atoms): 19 to 21 s each on one H100.", "HSE06 relaxation in our DFT code (290 atoms): 464 s on 32 vCPUs (AMD EPYC).", "HSE06 single point with a search for lower states in our DFT code (290 atoms): 86 s on one H200.", "HSE06 relaxation in our DFT code, 8 runs (291 to 581 atoms): 23 to 180 s each on one H100.", "HSE06 single point with a search for lower states in our DFT code, 6 runs (291 atoms): 63 to 103 s each on one H100.", "HISS single point with a search for lower states in our DFT code, 3 runs (291 atoms): 80 to 93 s each on one H100.", "HISS single point with a search for lower states in our DFT code (290 atoms): 100 s on one H200.", "TASK single point with a search for lower states in our DFT code, 3 runs (291 atoms): 20 to 21 s each on one H100.", "TASK single point with a search for lower states in our DFT code (290 atoms): 185 s on 32 vCPUs (AMD EPYC)."]}